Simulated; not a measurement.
{"formula": "RhPtZn6", "space_group": "Fmmm", "property": "electric field gradients and quadrupole couplings", "method": {"name": "r²SCAN", "program": "dft", "known_error": "These runs use's own PAW data, which differ from the ground state's."}, "notes": ["The gradients are for atoms at rest. Vzz is the tensor's principal value of largest size. A coupling is the size of eQVzz/h, for the isotope's tabulated quadrupole moment Q (Stone, IAEA, INDC(NDS)-0833, 2021). A site's number counts its element's sites in the structure's order.", "Spin–orbit coupling is left out, which can move the gradients at and beside Pt. In our tests it moved some heavy elements' by next to nothing, and Bi's in Bi₂Se₃ by over half.", "We haven't compared a gradient at Pt with measurement, so the known error doesn't cover it."], "caution": "Some of these results are doubtful; see the notes after them.", "values": {"sites": {"Rh": {"Vzz_1e21_V_per_m2": -4.48, "asymmetry": 0.86}, "Pt": {"Vzz_1e21_V_per_m2": -17.6, "asymmetry": 0.58, "Vzz_axis": "along a (towards a neighbouring Rh)"}, "Zn1": {"Vzz_1e21_V_per_m2": -5.94, "asymmetry": 0.31, "isotope": "67Zn", "quadrupole_coupling_size_MHz": 17.5, "highest_NQR_line_MHz": 5.16}, "Zn2": {"Vzz_1e21_V_per_m2": 1.64, "asymmetry": 0.88, "isotope": "67Zn", "quadrupole_coupling_size_MHz": 4.84, "highest_NQR_line_MHz": 1.31}}}, "structure": {"cell": {"a": 5.711, "b": 7.317, "c": 10.676}, "sites": [["Rh", "4a", 0, 0, 0], ["Pt", "4b", 0, 0, 0.5], ["Zn", "8i", 0, 0, 0.2478], ["Zn", "16j", 0.25, 0.25, 0.1212]], "relaxed_in": "r²SCAN", "starting_structure": "a calculated one from the Alexandria database"}, "ground_state": {"method": "r²SCAN", "program": "dft", "energy_above_hull_meV_per_atom": 98, "magnetic_order": "none"}, "notes_on_the_results": {"notes": ["By Löwdin's projections in the DFT code, Pt's d orbitals hold 9.35 electrons, and dxy + dx²−y² − (dxz + dyz)/2 − dz² is +0.05, with z along the axis of Vzz. These counts move charge from anions to cations, so they compare only between sites with like neighbours, and to about 0.03 electron. A positive imbalance makes Vzz more positive, but uneven p orbitals, which aren't counted, often outweigh it.", "The gradient at Pt is what is left of large parts that cancel.", "At Rh, Zn1 and Zn2, a coarser mesh of k-points may change the gradient by up to a quarter, or by 0.04 × 10²¹ V/m² where it is small.", "Where the asymmetry is near 1, Vzz's sign and axis say little."]}, "run_times": {"this_property": ["r²SCAN single point with electric field gradients (8 atoms, 3,888 k-points): 2.5 min on 4 vCPUs (Intel Xeon).", "r²SCAN single point with electric field gradients on a coarser k-mesh as a check (8 atoms, 1,620 k-points): 25 s on 4 vCPUs (Intel Xeon).", "r²SCAN single point (8 atoms, 972 k-points): 63 s on 4 vCPUs (Intel Xeon).", "Together these used 16 vCPU-minutes."]}}